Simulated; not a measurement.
{"formula": "SrCaMgZn", "space_group": "F-43m", "property": "optical response and colour of a metal", "method": {"name": "r²SCAN", "program": "dft", "known_error": "In our tests on 21 metals, its reflectance near 633 nm missed the measured one by 4 percentage points in the median, but by 19 to 28 in copper, TiN and AuAl₂, and in an earlier test by 38 in VN."}, "notes": ["The spectrum is that of independent particles, without local fields or spin–orbit coupling. The free electrons' damping isn't calculated, but taken as 0.1 eV. The transitions between bands are smeared by 0.1 eV, and their lifetimes, which would smooth peaks and dips, are left out.", "A reflectance is a flat surface's at normal incidence, and the colour is that of its mirror reflection in daylight. They and ε are means over polarisations. The film is free-standing and has that mean ε, and the sunlight is AM1.5G. The sphere is far smaller than the wavelength, and a value for a range is a mean over photon energy. The dip is the lowest clear local minimum from 390 to 750 nm, and its place is only rough.", "The lowest plasmon is taken as the first energy at which ε₁ rises through zero with an ε₂ under 2, or under 5 if that zero is sharp. The strongest peak of energy loss can lie far higher. Over 8 eV ε₁ often grazes zero, so the plasmon can be many eV wide, and another zero could have counted. Its energy hasn't been tested against measurement."], "structure": {"cell": {"a": 7.858}, "sites": [["Sr", "4a", 0, 0, 0], ["Ca", "4b", 0.5, 0.5, 0.5], ["Mg", "4c", 0.25, 0.25, 0.25], ["Zn", "4d", 0.75, 0.75, 0.75]], "relaxed_in": "r²SCAN", "starting_structure": "a calculated one from the Alexandria database"}, "values": {"unscreened_plasma_energy_of_free_electrons_eV": 4.78, "lowest_plasmon_eV": 9.17, "interband_onset_eV": null, "reflectance_percent": {"450 nm": 59, "550 nm": 62, "633 nm": 58, "650 nm": 57}, "permittivity_at_633_nm": {"ε1": -5.9, "ε2": 13}, "dip_in_reflectance": {"wavelength_nm": 690, "reflectance_percent": 55}, "interband_ε2": {"0.5 eV": 59, "0.75 eV": 16, "1 eV": 8.0, "1.25 eV": 8.7, "1.5 eV": 11, "2 eV": 12, "3 eV": 5.2, "5 eV": 1.9}, "plasmonic_quality_−ε1/ε2_at_633_nm": 0.45, "colour_CIELAB": {"L*": 82, "a*": -4, "b*": 2, "C*": 4}, "sunlight_absorbed_by_an_opaque_piece_percent": 33, "daylight_through_a_10_nm_film_percent": 37, "absorption_of_a_small_sphere_in_water_um2_per_um3": {"400 to 700 nm": 33, "700 to 1350 nm": 8.9}, "mean_interband_ε2_from_800_to_2500_nm": 15}, "ground_state": {"method": "r²SCAN", "program": "dft", "energy_above_hull_meV_per_atom": 94, "magnetic_order": "none"}, "notes_on_the_results": {"notes": ["With the transitions between bands, the lowest plasmon lies at 9.17 eV, where the mean ε₁ rises through zero and ε₂, with the free electrons' part, is 0.40.", "Up to 8 eV, the mean ε₂ of the transitions between bands has local peaks of 13 at 1.9 eV and 4.8 at 4.0 eV. It is already over 1 at 0.3 eV, the lowest energy that is looked at, so no onset is given. A clear window, in which it stays under 1 just above the plasmon, is looked for only where the plasmon lies under 5 eV.", "Between 0.5 and 5 eV, a small sphere of it in water absorbs with its most prominent peak at 4.92 eV, where its cross-section for each volume is 192 μm² per μm³ and ε is −2.4 + 2.1i. The sphere's plasmon needs ε₁ near −3.5 and a small ε₂."]}, "run_times": {"this_property": ["r²SCAN single point with independent-particle optics (4 atoms, 8×8×8 k-mesh, 66 bands, k·p interpolation between the k-points): 42 s on 4 vCPUs (Intel Xeon)."]}}